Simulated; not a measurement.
{"material": "amorphous SiO₂/largely crystalline HfO₂ with an oxide layer of 75% Ca and 25% W", "family": "dipole layers between amorphous silica and largely crystalline hafnia", "design": {"dopant": "W", "codopant": "Ca", "share": 75}, "added_cations_1e14_per_cm2": {"Ca": 5.44, "W": 1.81}, "method": "Learned potentials made this structure. NEP89 quenched the two films, and PET-MAD relaxed them, and then, with every mass set to 25 u, melted the middle of the stack at 5000 K, held it at 3200 K for 4.5 ps, cooled it to 1400 K in 9 ps and then to 100 K, and relaxed it. r²SCAN at 500 eV (PAW, Γ point, dipole correction) then relaxed it for up to 12 steps, towards 0.12 eV/Å. Atoms tagged 0 stayed where the potentials put them, and those tagged 2 moved as one body. The undoped stacks' and crystalline oxides' values were calculated beforehand in the DFT code, with the same PAW files. A threshold shift is the vacuum step of a blank, which is the same stack with a layer of HfO₂, less this stack's.", "check_against_measurements": "This method missed its check: for six elements, differences between mean shifts were 0.32 V off, where 0.25 was allowed and predicting no change gives 0.44. That supports a large change's direction, and not its size. The other quantities are unchecked. No measured shift was compared for Ca. No measured shift was compared for W.", "limits": "There is no silicon channel, gate metal or fixed charge, and the layer was put at the interface by hand. The potentials have no explicit long-range electrostatics. PET-MAD's energies favour large dipoles more than r²SCAN's do, so it probably exaggerates differences between layers. The slab's free faces can set its gap. The melt's height is fixed by an assumed volume for each oxide, which the added thickness mostly repeats.", "note": "This is one small glass. Its step scatters from glass to glass by 0.6 to 1.2 V, depending on the layer, so only the mean of many is a prediction. A state's shares are as the DFT code divides it among the atoms, and another division would give other shares.", "zero_of_the_shifts": "The blank only adds HfO₂ to HfO₂, which should shift nothing, yet its vacuum step lies 0.26 ± 0.05 V from that of the stack with no layer, for an unknown cause. So the zero of these shifts is unsure by about that much, and those from the blank were mostly more negative than the measured ones.", "threshold_shift_of_all_cells_V": {"mean": -0.67, "standard_error": 0.084, "cells": 128, "mean_from_the_stack_with_no_layer": -0.406}, "r2SCAN": {"vacuum_step_hafnia_less_silica_eV": 1.089, "slab_gap_eV": 2.739, "highest_filled_state_shares": {"O": 0.95, "Si": 0.0, "Hf": 0.05, "Ca": 0.0, "W": 0.0}, "lowest_empty_state_shares": {"O": 0.41, "Si": 0.01, "Hf": 0.04, "Ca": 0.01, "W": 0.53}, "threshold_shift_V": -3.013, "largest_force_left_eV_per_angstrom": 0.076, "dopants": {"Ca": {"effective_coordination_number": 4.47, "oxygen_bond_angstrom": 2.321, "share_of_its_oxygens_on_Si": 0.36, "share_of_its_oxygens_on_Hf": 0.64}, "W": {"effective_coordination_number": 4.75, "oxygen_bond_angstrom": 1.854, "share_of_its_oxygens_on_Si": 0.2, "share_of_its_oxygens_on_Hf": 0.6}}, "Si_O_Si_bridges": 44, "oxygens_on_one_Si": 8, "O_O_bonds": 0}, "structure_from_the_learned_potentials": {"cell_angstrom": [10.5, 10.5, 29.0], "elements": "O O O O O Si O Si O O O O Si O Si O Si O Si O O O O Si O Si Si Si O Si O O O Si O Si Si O Si Si O O Si O O Si O Si O O O O O O O Si Si O O O O Si O O O O O O Si O O Si O O O O Hf O Hf Hf Hf Hf O O O O O O O Hf O O O O O O Hf O Hf Hf O O O O O O Hf O O O O Hf O Hf O O O Hf O Hf O O O O Hf O O O O O Hf Hf Hf O O Hf Hf O O Hf O Hf Hf Hf Ca O O Ca O Ca O O O W O O Ca Ca W O O O O Ca", "tags": "11101000101010011001111111101001000111111101001000110011101000000100001011211122222121222121112122121111212211212121222222112212221211111211211211111111111111111111", "positions_angstrom": [[3.552, 2.051, 10.023], [2.189, 7.855, 9.907], [6.567, 4.94, 11.137], [7.817, 4.798, 7.957], [3.807, 2.374, 14.913], [1.522, 1.25, 6.207], [5.402, 3.393, 7.7], [4.64, 0.647, 6.338], [6.542, 10.271, 12.756], [2.52, 8.545, 5.387], [4.296, 4.697, 9.721], [1.077, 5.396, 6.687], [4.264, 0.721, 9.383], [9.558, 6.74, 7.918], [8.636, 4.002, 6.801], [9.468, 0.812, 9.11], [4.984, 7.567, 12.305], [3.071, 0.876, 6.092], [10.462, 2.067, 8.56], [5.159, 8.689, 11.103], [0.654, 6.868, 11.761], [7.794, 6.745, 9.958], [4.151, 8.077, 13.548], [10.386, 5.734, 12.64], [9.482, 0.106, 11.763], [0.938, 8.196, 10.9], [6.3, 9.878, 11.23], [1.106, 8.886, 6.104], [8.789, 5.993, 12.415], [4.436, 5.568, 5.705], [0.708, 10.421, 5.644], [0.537, 2.824, 9.852], [4.964, 9.688, 5.704], [10.241, 6.297, 6.499], [1.336, 2.779, 5.601], [0.225, 10.296, 12.756], [4.94, 4.833, 11.2], [7.633, 9.695, 10.28], [3.568, 2.316, 11.668], [9.206, 10.133, 10.239], [4.29, 6.12, 11.877], [9.642, 4.987, 9.8], [2.011, 4.146, 6.233], [10.172, 8.814, 10.053], [1.316, 8.785, 7.73], [4.153, 4.334, 8.185], [2.488, 3.172, 12.54], [5.995, 3.208, 6.176], [0.04, 7.7, 5.721], [4.352, 5.691, 7.326], [8.628, 2.854, 10.976], [0.789, 0.233, 17.937], [7.597, 3.036, 6.07], [9.241, 5.176, 5.832], [3.095, 10.147, 9.349], [9.951, 3.678, 10.738], [7.506, 6.259, 11.507], [9.753, 3.099, 7.542], [6.585, 7.186, 12.455], [5.626, 4.54, 5.311], [3.855, 8.33, 7.625], [4.02, 8.399, 5.996], [4.667, 7.1, 5.26], [5.421, 1.825, 5.572], [1.115, 1.322, 7.752], [5.558, 0.619, 10.386], [2.792, 3.655, 7.586], [5.012, 0.698, 7.922], [2.661, 8.774, 8.648], [3.067, 4.83, 5.191], [4.894, 3.312, 11.783], [8.626, 5.834, 8.887], [6.517, 3.066, 17.126], [8.983, 3.252, 19.184], [2.246, 2.095, 23.807], [5.728, 5.638, 20.228], [2.316, 6.663, 17.94], [9.394, 0.603, 19.958], [7.495, 8.493, 23.38], [2.244, 5.906, 22.285], [0.495, 8.494, 23.383], [0.495, 3.242, 23.382], [7.495, 7.02, 21.992], [1.148, 3.048, 15.073], [0.494, 9.744, 21.798], [0.761, 8.043, 16.404], [0.496, 1.771, 21.993], [5.746, 7.348, 23.806], [0.496, 4.494, 21.8], [4.998, 9.126, 17.331], [9.243, 9.787, 23.754], [3.998, 5.567, 18.101], [2.182, 5.619, 19.984], [4.149, 0.346, 17.959], [9.244, 2.095, 23.806], [2.231, 3.128, 19.991], [3.996, 8.493, 23.384], [7.494, 1.77, 21.992], [5.691, 1.676, 18.532], [5.744, 5.906, 22.284], [6.494, 8.602, 18.512], [3.939, 2.873, 18.132], [5.925, 9.727, 15.741], [9.266, 8.647, 19.353], [2.244, 7.346, 23.809], [2.232, 5.451, 16.076], [5.744, 0.657, 22.282], [9.245, 7.346, 23.808], [5.927, 0.486, 20.154], [3.533, 7.926, 16.774], [3.993, 4.492, 21.801], [0.562, 9.553, 19.717], [7.494, 9.744, 21.797], [0.328, 4.726, 15.975], [3.993, 9.743, 21.799], [5.854, 3.18, 19.815], [2.242, 9.788, 23.757], [2.244, 0.658, 22.283], [0.495, 7.021, 21.993], [9.245, 0.658, 22.281], [5.745, 2.097, 23.807], [5.744, 4.538, 23.759], [7.508, 0.794, 18.151], [9.242, 5.614, 20.14], [7.495, 3.242, 23.383], [3.995, 1.77, 21.994], [0.471, 5.487, 17.942], [3.994, 7.019, 21.996], [7.492, 4.493, 21.799], [2.242, 4.537, 23.759], [7.423, 4.527, 19.779], [9.245, 5.907, 22.284], [7.59, 9.834, 19.635], [1.72, 8.147, 19.111], [0.421, 5.788, 14.15], [2.351, 1.639, 18.634], [4.019, 4.397, 19.698], [9.244, 4.536, 23.756], [2.075, 0.452, 20.171], [9.45, 1.597, 18.0], [5.745, 9.788, 23.756], [0.473, 4.268, 19.625], [0.574, 9.922, 15.991], [3.995, 3.242, 23.384], [2.285, 7.254, 14.736], [9.343, 0.363, 16.286], [6.485, 4.787, 15.146], [9.153, 6.921, 18.046], [2.194, 0.306, 15.052], [6.754, 2.684, 10.187], [0.729, 2.793, 18.003], [10.175, 9.568, 14.095], [9.012, 5.684, 16.023], [7.624, 4.404, 16.427], [9.094, 3.198, 16.322], [1.318, 9.339, 11.999], [4.528, 10.254, 14.087], [7.886, 10.171, 14.669], [2.239, 2.038, 14.108], [0.83, 1.231, 13.073], [0.164, 4.256, 12.059], [3.57, 0.987, 12.545], [7.333, 5.461, 17.924], [4.317, 4.216, 16.275]]}, "structure_after_r2SCAN": {"cell_angstrom": [10.5, 10.5, 29.0], "elements": "O O O O O Si O Si O O O O Si O Si O Si O Si O O O O Si O Si Si Si O Si O O O Si O Si Si O Si Si O O Si O O Si O Si O O O O O O O Si Si O O O O Si O O O O O O Si O O Si O O O O Hf O Hf Hf Hf Hf O O O O O O O Hf O O O O O O Hf O Hf Hf O O O O O O Hf O O O O Hf O Hf O O O Hf O Hf O O O O Hf O O O O O Hf Hf Hf O O Hf Hf O O Hf O Hf Hf Hf Ca O O Ca O Ca O O O W O O Ca Ca W O O O O Ca", "tags": "11101000101010011001111111101001000111111101001000110011101000000100001011211122222121222121112122121111212211212121222222112212221211111211211211111111111111111111", "positions_angstrom": [[3.601, 2.114, 9.929], [2.225, 7.874, 9.908], [6.613, 5.031, 11.067], [7.817, 4.798, 7.957], [3.802, 2.975, 14.705], [1.522, 1.25, 6.207], [5.402, 3.393, 7.7], [4.64, 0.647, 6.338], [6.566, 10.339, 12.699], [2.52, 8.545, 5.387], [4.292, 4.753, 9.702], [1.077, 5.396, 6.687], [4.273, 0.737, 9.372], [9.558, 6.74, 7.918], [8.636, 4.002, 6.801], [9.44, 0.841, 9.053], [5.017, 7.648, 12.232], [3.071, 0.876, 6.092], [10.462, 2.067, 8.56], [5.194, 8.741, 11.003], [0.594, 6.858, 11.557], [7.847, 6.817, 9.924], [4.161, 8.201, 13.436], [10.405, 5.799, 12.577], [9.556, 0.18, 11.704], [0.944, 8.241, 10.858], [6.329, 9.93, 11.186], [1.106, 8.886, 6.104], [8.799, 6.061, 12.398], [4.436, 5.568, 5.705], [0.708, 10.421, 5.644], [0.525, 2.819, 9.856], [4.964, 9.688, 5.704], [10.241, 6.297, 6.499], [1.336, 2.779, 5.601], [0.34, 10.482, 12.68], [4.992, 4.903, 11.157], [7.667, 9.733, 10.254], [3.642, 2.432, 11.563], [9.228, 10.182, 10.208], [4.344, 6.187, 11.836], [9.593, 4.941, 9.795], [2.011, 4.146, 6.233], [10.224, 8.901, 9.989], [1.316, 8.785, 7.73], [4.153, 4.334, 8.185], [2.559, 3.39, 12.273], [5.995, 3.208, 6.176], [0.04, 7.7, 5.721], [4.352, 5.691, 7.326], [8.627, 2.813, 11.001], [0.955, 0.959, 17.726], [7.597, 3.036, 6.07], [9.241, 5.176, 5.832], [3.089, 10.174, 9.321], [9.938, 3.657, 10.764], [7.538, 6.346, 11.478], [9.753, 3.099, 7.542], [6.615, 7.292, 12.392], [5.626, 4.54, 5.311], [3.855, 8.33, 7.625], [4.02, 8.399, 5.996], [4.667, 7.1, 5.26], [5.421, 1.825, 5.572], [1.115, 1.322, 7.752], [5.582, 0.664, 10.346], [2.792, 3.655, 7.586], [5.012, 0.698, 7.922], [2.661, 8.774, 8.648], [3.067, 4.83, 5.191], [5.013, 3.364, 11.686], [8.626, 5.834, 8.887], [6.579, 3.712, 16.812], [9.209, 3.97, 18.952], [2.435, 2.86, 23.578], [5.923, 6.379, 19.98], [2.43, 7.361, 17.76], [9.57, 1.329, 19.745], [7.685, 9.258, 23.151], [2.433, 6.672, 22.056], [0.685, 9.259, 23.154], [0.685, 4.007, 23.153], [7.685, 7.785, 21.763], [1.122, 3.377, 14.813], [0.684, 10.509, 21.569], [0.838, 8.506, 16.352], [0.685, 2.536, 21.763], [5.936, 8.113, 23.577], [0.685, 5.259, 21.571], [5.062, 9.779, 17.268], [9.433, 10.552, 23.524], [4.164, 6.314, 17.856], [2.385, 6.372, 19.773], [4.272, 1.068, 17.765], [9.434, 2.86, 23.577], [2.351, 3.864, 19.71], [4.185, 9.258, 23.154], [7.684, 2.535, 21.763], [5.846, 2.389, 18.309], [5.934, 6.671, 22.055], [6.603, 9.296, 18.401], [4.109, 3.609, 17.928], [6.021, 10.3, 15.675], [9.463, 9.408, 19.009], [2.434, 8.111, 23.579], [2.356, 5.946, 15.909], [5.934, 1.422, 22.053], [9.434, 8.111, 23.579], [6.111, 1.226, 19.924], [3.604, 8.656, 16.526], [4.182, 5.257, 21.572], [0.746, 10.285, 19.522], [7.684, 10.508, 21.567], [0.524, 5.065, 15.989], [4.183, 10.508, 21.57], [6.057, 3.92, 19.542], [2.432, 10.553, 23.527], [2.434, 1.422, 22.054], [0.685, 7.786, 21.764], [9.435, 1.423, 22.052], [5.934, 2.862, 23.578], [5.934, 5.303, 23.529], [7.67, 1.505, 17.924], [9.408, 6.361, 19.905], [7.684, 4.007, 23.154], [4.185, 2.535, 21.764], [0.651, 6.154, 17.802], [4.184, 7.784, 21.767], [7.682, 5.258, 21.57], [2.432, 5.302, 23.53], [7.602, 5.265, 19.567], [9.435, 6.672, 22.054], [7.76, 10.544, 19.426], [1.948, 8.915, 18.903], [0.541, 6.01, 14.013], [2.521, 2.366, 18.377], [4.21, 5.16, 19.463], [9.434, 5.301, 23.527], [2.241, 1.211, 19.928], [9.591, 2.251, 17.77], [5.935, 10.553, 23.526], [0.617, 4.977, 19.455], [0.701, 10.402, 15.944], [4.185, 4.007, 23.155], [2.151, 7.652, 14.516], [9.478, 0.846, 16.144], [6.693, 5.468, 14.872], [9.356, 7.585, 17.801], [2.308, 0.732, 14.948], [6.777, 2.727, 10.154], [0.907, 3.542, 17.592], [10.311, 9.897, 14.084], [9.275, 6.146, 15.888], [7.769, 5.008, 16.184], [9.137, 3.67, 16.126], [1.331, 9.329, 12.014], [4.541, 10.342, 14.046], [7.969, 10.663, 14.604], [2.3, 2.389, 13.958], [1.0, 1.414, 12.815], [0.118, 4.283, 12.072], [3.683, 1.171, 12.512], [7.46, 6.087, 17.654], [4.47, 4.893, 16.054]]}, "run_times": ["melt and quench of 2 cells with the learned potential PET-MAD, 64 runs (164 atoms): 2,000 to 4,723 s each on 4 vCPUs (AMD EPYC, Intel Xeon).", "r²SCAN relaxation, 128 runs (164 atoms): 108 to 701 s each on 16 vCPUs (AMD EPYC, Intel Xeon).", "HSE06 single point, 4 runs (164 atoms): 412 to 460 s each on 16 vCPUs (AMD EPYC)."]}